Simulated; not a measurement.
{"formula": "Gd2CCl2", "space_group": "P-3m1", "property": "one free layer's structure and bands, and the energy to peel it off the crystal", "method": {"name": "r²SCAN+rVV10, with HSE06 for the gap that is marked so", "program": "dft", "known_error": "Layers with moments or a Hubbard U are all but untested against measurement, and in our tests of r²SCAN+rVV10 on others its exfoliation energies lay within the wide scatter of measurements for three crystals and 35% under the one measurement for a fourth, the gaps of 11 monolayers were on average a fifth narrower than tunnelling spectra give on a substrate (which itself narrows them), and the ionisation energies of three dichalcogenides were within 0.15 eV of the usual values on a substrate, so that with the narrow gaps their affinities came out 0.4 to 0.6 eV too large, while wide-gap BN's ionisation energy was 1.5 eV too small. Those tests were all without HSE06."}, "notes": ["The gap is called direct or indirect in the zone of the layer's magnetic cell.", "The layer's values leave out spin–orbit coupling.", "The free layer keeps the order of spins that it has within the crystal, and no other was tried.", "The shortest contact between the crystal's layers is Cl–Cl.", "The layer was relaxed with about 14 Å of vacuum between its images, keeping its symmetry, and wasn't tested for distortions or unstable vibrations. Its cell is converged to about 0.3% by its stress, with any steps made between relaxations in fixed cells.", "The space group and the ground state are the bulk crystal's, as are the sizes of the errors in the later notes, though their warnings about the method hold for the layer too.", "The remaining notes are on the crystal's structure and ground state.", "r²SCAN+rVV10 can choose the wrong magnetic order, or give one to a crystal that really has none."], "caution": "Some of these results are doubtful; see the notes after them.", "values": {"exfoliation_energy_meV_per_Å2": 14.1, "exfoliation_energy_meV_per_atom": 34, "layer_band_gap_eV": 1.08, "layer_gap_is_direct": true, "layer_valence_top_at": "Γ", "layer_conduction_bottom_at": "Γ", "layer_band_gap_hse06_eV": 1.53, "layer_ionisation_energy_eV": 5.95, "layer_electron_affinity_eV": 4.87, "layer_magnetic_order": "antiferromagnetic", "layer_thickness_between_outermost_nuclei_Å": 6.25, "layer_strain_when_freed_percent": 0.0, "layer_spacing_in_the_crystal_Å": 9.21, "shortest_contact_between_layers_Å": 3.68}, "structure": {"free_layer": {"layer_group_in_its_standard_setting": "p-3m1", "cell": {"a": 3.748, "b": 6.502, "gamma": 90.0}, "columns": ["element", "x", "y", "height_Å", "moment_within_its_sphere_μB"], "atoms": [["Gd", 0.0, 0.6669, -1.371, -6.96], ["Gd", 0.5, 0.1669, -1.371, 6.96], ["Gd", 0.0, 0.3331, 1.371, 6.96], ["Gd", 0.5, 0.8331, 1.371, -6.96], ["C", 0.0, 0.0, 0.0, 0.0], ["C", 0.5, 0.5, 0.0, 0.0], ["Cl", 0.0, 0.334, -3.123, 0.0], ["Cl", 0.5, 0.8339, -3.123, 0.0], ["Cl", 0.0, 0.6661, 3.123, 0.0], ["Cl", 0.5, 0.1661, 3.123, 0.0]], "relaxed_in": "r²SCAN+rVV10"}, "bulk_crystal": {"cell": {"a": 3.751, "c": 9.214}, "sites": [["Gd", "2d", "1/3", "2/3", 0.1486], ["C", "1a", 0, 0, 0], ["Cl", "2d", "1/3", "2/3", 0.6617]], "relaxed_in": "r²SCAN+rVV10", "starting_structure": "a measured one from the Crystallography Open Database"}}, "ground_state": {"method": "r²SCAN+rVV10", "program": "dft", "energy_above_hull_meV_per_atom": 13, "magnetic_order": "antiferromagnetic", "kind_of_order_is_decided_in_this_method": false}, "notes_on_the_results": {"notes": ["Where the edges lie is less sure than the gap, since other valleys may come close.", "In HSE06, by the DFT code, at the same positions and without spin–orbit coupling, the layer's gap is 1.53 eV. The crystal's gap in HSE06 is 1.45 eV.", "The cell given is the layer's magnetic one, with 2 times the area of its chemical cell.", "The remaining notes are on the crystal's structure and ground state.", "The magnetic order is undecided, since the lowest states are too close to rank with confidence.", "The gap depends on the order: in r²SCAN+rVV10 and on the same k-points, another state, with a net moment of 14.0 μB per formula unit, has a gap that is 0.40 eV narrower.", "At its size, the gap in r²SCAN+rVV10 is typically 20 to 40% too narrow, by our tests, and can be under half the real one."]}, "run_times": {"this_property": ["r²SCAN+rVV10 single point, 6 runs (10 atoms, spin-polarised): from 15 s (72 k-points) to 19 s (24 k-points, cell with vacuum) on 4 vCPUs (AMD EPYC), summing to 98 s.", "r²SCAN+rVV10 single point (10 atoms, 72 k-points, spin-polarised): 9 s on 16 vCPUs (AMD EPYC).", "r²SCAN+rVV10 relaxation in a fixed cell, 3 runs (10 atoms, 24 k-points, spin-polarised, cell with vacuum): from 10 s to 11 s (both of those: 4 steps) on 16 vCPUs (AMD EPYC), summing to 32 s.", "r²SCAN+rVV10 single point with band energies, 3 runs (10 atoms, 24 k-points, spin-polarised, cell with vacuum): from 11 s (bands at 24 k-points) to 17 s (bands at 59 k-points) on 16 vCPUs (AMD EPYC), summing to 41 s.", "HSE06 single point with band energies, 2 runs (10 atoms, spin-polarised): 33 s (36 k-points, bands at 3 k-points) and 40 s (18 k-points, bands at 1 k-point, cell with vacuum) on 16 vCPUs (AMD EPYC).", "PBEsol+U single point, 2 runs (10 atoms, spin-polarised): 9 s (18 k-points) and 10 s (8 k-points, cell with vacuum) on 4 vCPUs (AMD EPYC).", "HSE06 single point, 2 runs (10 atoms, spin-polarised): 98 s (36 k-points) and 2.6 min (18 k-points, cell with vacuum) on 16 vCPUs (AMD EPYC).", "Together these used 2.0 vCPU-hours."]}}